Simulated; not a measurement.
{"formula": "Li3As", "space_group": "P6_3/mmc", "property": "infrared spectrum", "method": {"name": "r²SCAN, from the harmonic vibrations at Γ and the Born charges", "program": "dft", "known_error": "In our tests of r²SCAN on 200 measured infrared and Raman lines of 41 crystals, half of the frequencies were within 1.6% and nine in ten within 7%, soft ones worst, but no intensity was compared with a measurement."}, "notes": ["Only a few kinds of bond are examined in naming a mode's motion, so it may also stretch others.", "The lines are at their harmonic, transverse frequencies. Stability away from Γ wasn't calculated. Intensities are areas, averaged over directions and for a mole of the formula as it's written. A relative one has the largest as 100, and is null where symmetry forbids the line. Brackets give the direction of the field that is absorbed. Only the main shares of the kinetic energy are given."], "caution": "The crystal's structure or ground state is in some doubt; see the notes after the results.", "values": {"infrared_active_lines": 4, "strongest_line_cm-1": 239, "its_intensity_km_per_mol": 639, "total_intensity_km_per_mol": 1214, "highest_polar_longitudinal_frequency_cm-1": 453, "lines": [{"frequency_cm-1": 84, "symmetry": "E2g", "relative_intensity": null, "raman_active": true, "kinetic_energy": "As 92%"}, {"frequency_cm-1": 145, "symmetry": "B1g", "relative_intensity": null, "raman_active": false, "kinetic_energy": "As 90%"}, {"frequency_cm-1": 193, "symmetry": "A2u (∥ c)", "relative_intensity": 13, "raman_active": false, "kinetic_energy": "Li 89%"}, {"frequency_cm-1": 215, "symmetry": "E2u", "relative_intensity": null, "raman_active": false, "kinetic_energy": "Li 100%"}, {"frequency_cm-1": 218, "symmetry": "B1g", "relative_intensity": null, "raman_active": false, "kinetic_energy": "Li 92%"}, {"frequency_cm-1": 239, "symmetry": "E1u (⊥ c)", "relative_intensity": 100, "raman_active": false, "kinetic_energy": "Li 81%, As 19%", "motion": "stretches Li–As"}, {"frequency_cm-1": 304, "symmetry": "E2g", "relative_intensity": null, "raman_active": true, "kinetic_energy": "Li 95%", "motion": "stretches Li–As"}, {"frequency_cm-1": 305, "symmetry": "A2u (∥ c)", "relative_intensity": 50, "raman_active": false, "kinetic_energy": "Li 89%", "motion": "stretches Li–As"}, {"frequency_cm-1": 307, "symmetry": "E1g", "relative_intensity": null, "raman_active": true, "kinetic_energy": "Li 100%"}, {"frequency_cm-1": 333, "symmetry": "B1g", "relative_intensity": null, "raman_active": false, "kinetic_energy": "Li 98%", "motion": "stretches Li–As"}, {"frequency_cm-1": 437, "symmetry": "E1u (⊥ c)", "relative_intensity": 27, "raman_active": false, "kinetic_energy": "Li 97%", "motion": "stretches Li–As"}, {"frequency_cm-1": 439, "symmetry": "A1g", "relative_intensity": null, "raman_active": true, "kinetic_energy": "Li 100%", "motion": "stretches Li–As"}, {"frequency_cm-1": 441, "symmetry": "E2g", "relative_intensity": null, "raman_active": true, "kinetic_energy": "Li 97%", "motion": "stretches Li–As"}, {"frequency_cm-1": 471, "symmetry": "B2u", "relative_intensity": null, "raman_active": false, "kinetic_energy": "Li 100%", "motion": "stretches Li–As"}]}, "structure": {"cell": {"a": 4.353, "c": 7.772}, "sites": [["Li", "2b", 0, 0, 0.25], ["Li", "4f", "1/3", "2/3", 0.5848], ["As", "2c", "1/3", "2/3", 0.25]], "relaxed_in": "r²SCAN", "starting_structure": "a measured one from the Crystallography Open Database"}, "ground_state": {"method": "r²SCAN", "program": "dft", "energy_above_hull_meV_per_atom": 0, "magnetic_order": "none"}, "notes_on_the_results": {"notes": ["By symmetry, the optical modes are A1g + E1g + 3E2g, seen in Raman spectra alone; 2A2u + 2E1u, seen in infrared spectra alone; and 3B1g + B2u + E2u, seen in neither.", "The Born charges, as means over directions and each element's atoms, are 0.85 for Li and −2.55 for As. A line's dipole needn't follow from the mean Born charges, since their principal values run from 0.42 to 1.03 for Li.", "The remaining notes are on the crystal's structure and ground state.", "Learned potentials relaxed some other structures of this formula and put them higher, and DFT didn't calculate them, so one may still be lower.", "At its size, the gap in r²SCAN is typically 20 to 40% too narrow, by our tests, and can be under half the real one."]}, "run_times": {"this_property": ["r²SCAN DFPT Γ-point phonons, permittivity and Born charges with their ground state (8 atoms, 144 k-points, further k-points of its own for the field's response): 15 s on 16 vCPUs (Intel Xeon)."]}}